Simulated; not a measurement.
{"formula": "ZrSi", "space_group": "Pnma", "property": "lattice thermal conductivity", "of": {"temperature_K": 300}, "method": {"name": "the phonons' Boltzmann equation with three-phonon, four-phonon and isotope scattering but none by electrons, and wave-like tunnelling between branches, on forces from r²SCAN", "program": "The DFT code, phono3py 4.13 and FourPhonon 1.3, with our own scripts for the force constants", "known_error": "In our test on six metals, against the lattice's part in published calculations that have the electrons' scattering, three came within 15% and three were about 2 to 4 times too high, and four carbides and nitrides that we checked for their high values were 4 to 9 times too high."}, "notes": ["The conductivity is a mean over directions, for the perfect lattice as it is at 0 K, whether or not that survives to this temperature.", "The force constants were fitted to the forces in 140 randomly displaced supercells, without the long-range forces of Born charges, which need a gap.", "In r²SCAN the crystal has no gap, or one of under 0.1 eV. Heat that electrons carry, which is most of a good metal's, is left out, and so is their scattering of phonons. In our test, InAs, InSb and black phosphorus, whose calculated gaps are under 0.1 eV, came within 13% of their measured conductivities. Cu, TiC and θ-TaN came within 15% of the lattice's part in published calculations that have that scattering, but W was 4 times as high. Al was about 2 to 3.5 times as high as published even without it. TiN, HfN, TaC and NbC, which were checked for their high values, were 4 to 9 times as high as published lattice parts.", "The strongest bonds set the cubic forces' share, which says little of a loosely held atom.", "The carriers' medians are weighted by the heat that each mode carries, and that of the free path needn't be the product of the other two. These medians follow whichever modes still carry the heat, so more scattering can raise them.", "Branches are counted from the lowest at each wavevector.", "The phonons' mesh has 1,485 wavevectors, and a listed mode's share of the heat is that of all its equivalent wavevectors together. The modes nearest Γ also stand for the longer waves that the mesh misses, so their shares, and those of the lowest frequencies, depend on the mesh.", "The grains' walls are taken to scatter every phonon.", "The heat capacity and the diffusivity too are the vibrations' alone.", "The supercells' electrons are smeared by 0.2 eV, which weakens any anomaly that comes from the Fermi surface.", "Wavevectors q are in the reciprocal axes of the conventional cell."], "structure": {"cell": {"a": 7.006, "b": 3.794, "c": 5.317}, "sites": [["Zr", "4c", 0.1755, 0.25, 0.125], ["Si", "4c", 0.0428, 0.25, 0.637]], "relaxed_in": "r²SCAN", "starting_structure": "a calculated one from the Materials Project"}, "values": {"conductivity_W_per_m_K": 29, "conductivity_by_axis_W_per_m_K": {"a": 27, "b": 33, "c": 28}, "isotopically_pure_conductivity_W_per_m_K": 32, "conductivity_in_100_nm_grains_W_per_m_K": 14, "lattice_thermal_diffusivity_mm2_per_s": 14, "isochoric_heat_capacity_MJ_per_m3_K": 2.06, "heat_carriers": {"median_free_path_nm": 120, "median_speed_km_per_s": 3.9, "median_lifetime_ps": 27, "percent_of_heat_capacity_that_carries_half_the_heat": 1.9}, "frequency_below_which_heat_is_carried_cm-1": {"50%": 95, "90%": 148}, "percent_of_heat_by_frequency_cm-1": {"0 to 40": 8, "40 to 60": 13, "60 to 80": 15, "80 to 100": 18, "100 to 120": 15, "120 to 140": 15, "140 to 160": 9, "160 to 180": 3, "over 180": 3}, "percent_of_heat_by_branch": {"1": 32, "2": 23, "3": 32, "4": 5, "5": 3, "6": 1, "7 to 24": 4}, "modes_that_carry_the_most_heat": [{"branch": 3, "at": "q = (0, 1/15, 1/11)", "equivalent_wavevectors": 4, "frequency_cm-1": 55, "speed_km_per_s": 6.6, "lifetime_ps": 120, "percent_of_heat": 2.3}, {"branch": 3, "at": "q = (0, 1/15, 0)", "equivalent_wavevectors": 2, "frequency_cm-1": 39, "speed_km_per_s": 6.5, "lifetime_ps": 150, "percent_of_heat": 1.7}, {"branch": 3, "at": "q = (1/9, 0, 1/11)", "equivalent_wavevectors": 4, "frequency_cm-1": 54, "speed_km_per_s": 6.8, "lifetime_ps": 81, "percent_of_heat": 1.6}, {"branch": 3, "at": "q = (0, 0, 1/11)", "equivalent_wavevectors": 2, "frequency_cm-1": 42, "speed_km_per_s": 7.2, "lifetime_ps": 110, "percent_of_heat": 1.5}, {"branch": 3, "at": "q = (1/9, 0, 0)", "equivalent_wavevectors": 2, "frequency_cm-1": 34, "speed_km_per_s": 6.4, "lifetime_ps": 140, "percent_of_heat": 1.3}, {"branch": 3, "at": "q = (1/9, 1/15, 1/11)", "equivalent_wavevectors": 8, "frequency_cm-1": 69, "speed_km_per_s": 6.8, "lifetime_ps": 31, "percent_of_heat": 1.1}, {"branch": 3, "at": "q = (2/9, 0, 1/11)", "equivalent_wavevectors": 4, "frequency_cm-1": 79, "speed_km_per_s": 6.2, "lifetime_ps": 85, "percent_of_heat": 1.1}, {"branch": 3, "at": "q = (1/9, 2/15, 1/11)", "equivalent_wavevectors": 8, "frequency_cm-1": 96, "speed_km_per_s": 6.4, "lifetime_ps": 38, "percent_of_heat": 1.0}], "heat_capacity_weighted_anharmonic_linewidth_percent_of_frequency": 0.34, "cubic_forces_at_classical_thermal_displacements_percent_of_harmonic": 13, "four_phonon_percent_of_heat_carrying_phonons_scattering": 2, "tunnelling_percent_of_conductivity": 0}, "measured": ["Measured on ZrSi (phase not stated): thermal conductivity 15.6 W/(m K) (293 K)."], "ground_state": {"method": "r²SCAN", "program": "dft", "energy_above_hull_meV_per_atom": 0, "magnetic_order": "none"}, "notes_on_the_results": {"notes": ["The conductivity would be 2% higher without four-phonon scattering, and unchanged in the relaxation-time approximation.", "Our own correction for the longest sound waves, which phono3py's mesh samples poorly, gives 7% of the conductivity.", "A separate calculation of its harmonic spectrum, by frozen waves, found no imaginary mode at its own wavevectors."]}, "run_times": {"this_property": ["Drawing of randomly displaced supercells: 1 s on 4 vCPUs (AMD EPYC).", "r²SCAN single point, 144 runs: from 7 s (24 atoms, 36 k-points) to 2.3 min (40 atoms, 42 k-points) on 16 vCPUs, summing to 39 min.", "phono3py and FourPhonon, phonon Boltzmann transport with three-phonon scattering and randomly sampled four-phonon processes, after a fit of force constants to given forces (8 atoms, 1,485 three-phonon q-points): 4.5 min on 16 vCPUs (Intel Xeon).", "Together these used 12 vCPU-hours."]}}